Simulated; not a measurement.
{"material": "amorphous Si₆₅Ca₁₉B₁₆ oxynitride with 38% N", "nominal_atomic_percent": {"B": 6.52, "Ca": 7.74, "N": 22.51, "O": 36.73, "Si": 26.49}, "how_its_cells_were_made": "The learned potential PET-MAD-S 1.6 cooled 6 melts of about 100 atoms (starting temperature 3900 to 4400 K) at 110 to 120 K/ps, with its pressure corrected to DFT's, to 45% of their starting temperature, and then to 300 K in a few ps. VASP, in r²SCAN+rVV10 without spin, then relaxed each glass's atoms and volume at 0 K. Springs kept the hot anions from pairing. So fast a quench leaves more disorder than a real glass has, and the composition may really crystallise or unmix.", "caution": "Some of these results are doubtful; see the notes after them.", "cells": 6, "density": {"method": "The volume that VASP's r²SCAN+rVV10 gave after the learned potential's quench.", "known_error": "It was 4% from the measured density (root mean square) in 45 oxide glasses and dense films.", "g_per_cm3": 2.67}, "thermal_conductivity": {"method": "Calculated by the harmonic theory of Allen and Feldman, in r²SCAN+rVV10 without spin, by our plane-wave PAW DFT code. That relaxed each cell's atoms again at its volume, to 0.003 eV/Å, and found its force constants by perturbation theory, at 500 eV and Γ. They were interpolated to 4×4×4 wavevectors, with the long-ranged forces of the Born charges. A mode's diffusivity sums its couplings to the others by the heat flux, and we gave that sum's delta function a Gaussian's standard deviation of 1.5 to 1.6 meV, which is four spacings of the lower half of the modes. The modes have Bose–Einstein statistics, and the structure is frozen at every temperature. Anharmonicity, the long free paths of sound waves, any electrons' heat and a film's interfaces are left out.", "known_error": "It usually reads low, and it failed its check on films. For about 55 bulk oxide glasses at room temperature, it gave a median 0.8 of the measured value, and 0.65 to 1.1 for eight in ten. About a quarter of those were measured as diffusivities, which we multiplied by our own heat capacities. For 19 oxide and nitride films the median was 0.8 too, but that range was 0.5 to 1.6, and it predicted the changes between one laboratory's films no better than assuming none. In–Zn and In–Ga–Zn oxides read 0.45 to 0.75, and no oxide of Hf or Zr could be checked. Other temperatures are nearly unchecked, and the cold values can be much lower still, as Si₃N₄'s was at 100 K.", "numerical_tests": "In tests on three to fourteen oxide cells each, other k-points, a higher cutoff or HSE06 moved the value at 300 K by under 2%. Twice the atoms moved Al₂O₃'s by 2%, and SiO₂'s by −1 ± 8%. VASP's force constants, with our own sum, agreed within 3% in two cells.", "at_300_k_w_per_m_k": 0.888, "its_standard_error_over_the_cells": 0.01, "by_cell_at_300_k_w_per_m_k": {"1": 0.919, "2": 0.858, "3": 0.916, "4": 0.855, "5": 0.927, "6": 0.852}, "thermal_diffusivity_at_300_k_mm2_per_s": 0.453, "by_temperature_w_per_m_k": {"100 K": 0.41, "150 K": 0.591, "200 K": 0.722, "250 K": 0.816, "300 K": 0.888, "400 K": 0.985, "500 K": 1.04, "600 K": 1.08}}, "minimum_thermal_conductivity": {"method": "Cahill and Pohl's formula, for comparison, with the speeds of sound from Voigt's averages of VASP's r²SCAN+rVV10 elastic constants. For those a learned potential proposed how the ions follow a strain.", "known_error": "For about 75 oxides and nitrides, the value at 300 K was a median 1.0 times the measured one, and 0.7 to 1.6 for eight in ten. Such cells' Young's moduli average about a fifth under the measured ones, so the speeds are probably a tenth low.", "longitudinal_and_transverse_speeds_km_per_s": [6.96, 3.88], "at_300_k_w_per_m_k": 1.2, "at_high_temperature_w_per_m_k": 1.5}, "thermodynamics": {"method": "Our harmonic sums over the same r²SCAN+rVV10 modes of our DFT code, at constant volume.", "known_error": "They weren't checked against measurements. They leave out anharmonicity, expansion, the glass transition and the configurational entropy.", "heat_capacity_j_per_g_k": {"100 K": 0.249, "150 K": 0.401, "200 K": 0.531, "250 K": 0.64, "300 K": 0.732, "400 K": 0.871, "500 K": 0.964, "600 K": 1.03}, "vibrational_entropy_at_300_k_j_per_k_and_mole_of_atoms": 13.5, "zero_point_energy_mev_per_atom": 104.0}, "vibrations": {"method": "Our sums over the same harmonic r²SCAN+rVV10 modes and Allen–Feldman diffusivities of our DFT code, with the cells pooled. A participation ratio is 1 where all atoms share a mode's energy equally.", "known_error": "They weren't checked against measurements. In four cells of various glasses, VASP's wavenumbers agreed within about 5 cm⁻¹ (root mean square). So small a cell describes the lowest band poorly, and overstates a localised mode's participation ratio.", "columns": ["per cent of the modes", "their mean diffusivity in mm²/s", "per cent of the conductivity at 300 K", "their mean participation ratio at Γ", "per cent of the infrared intensity at Γ, by the Born charges of every cell"], "by_wavenumber_per_cm": {"0 to 100": [4.1, 0.894, 13.5, 0.25, 0.3], "100 to 200": [12.6, 0.614, 27.4, 0.34, 1.9], "200 to 300": [12.6, 0.516, 21.4, 0.43, 2.5], "300 to 400": [12.2, 0.431, 15.5, 0.46, 4.1], "400 to 500": [11.0, 0.364, 10.3, 0.43, 7.8], "500 to 600": [7.3, 0.272, 4.3, 0.35, 4.0], "600 to 700": [6.8, 0.225, 2.7, 0.28, 4.2], "700 to 800": [6.9, 0.192, 1.9, 0.27, 7.8], "800 to 900": [6.3, 0.166, 1.1, 0.21, 14.6], "900 to 1000": [5.9, 0.164, 0.8, 0.15, 16.4], "1000 to 1100": [6.2, 0.19, 0.7, 0.15, 14.6], "1100 to 1200": [4.1, 0.212, 0.4, 0.12, 8.5], "1200 to 1300": [1.9, 0.105, 0.1, 0.06, 4.1], "1300 to 1400": [0.8, 0.073, 0.0, 0.03, 2.6], "1400 to 1500": [0.8, 0.062, 0.0, 0.02, 3.4], "1500 to 1600": [0.2, 0.018, 0.0, 0.02, 0.5], "1600 to 1700": [0.1, 0.021, 0.0, 0.02, 0.4], "1700 to 1800": [0.1, 0.043, 0.0, 0.02, 0.4], "1800 to 1900": [0.3, 0.032, 0.0, 0.02, 1.9]}}, "dielectric_response": {"method": "Perturbation theory in r²SCAN+rVV10 by our DFT code, on a shifted 2×2×2 mesh, with the ions' part from the harmonic modes at Γ. One soft mode can dominate that part in a cell, so these are medians over every cell.", "known_error": "These weren't themselves checked against measurements. In 356 oxide cells both constants were a median 2% above those of a method in VASP, whose static constant erred by about 25% against measured oxides. That one was 1.6 to 1.8 times too high for five of nine films with much La or Zr, and only 0.4 to 0.6 of the four highest measured constants, those of Nb₂O₅, SrTa₂O₆, LaLuO₃ and a bismuth borate.", "electronic_dielectric_constant": 3.0, "static_dielectric_constant": 7.51, "mean_born_charges_e": {"B": 1.98, "Ca": 2.41, "N": -2.14, "O": -1.84, "Si": 3.18}}, "notes_on_the_results": {"caution": ["In these cells, as last relaxed in r²SCAN+rVV10 by our DFT code, boron has only two neighbours within 2 Å at 6 of 39 sites. The learned potential's fast quench often leaves such atoms, which a real glass needn't have. In r²SCAN+rVV10, cells with them typically have a harmonic mode at 1,800 to 2,100 cm⁻¹, which cells without them lack."]}, "run_times": ["r²SCAN+rVV10 relaxation, perturbation theory with a field and Allen–Feldman sums in our DFT code, 6 runs (98 to 103 atoms): 371 to 413 s each on 16 vCPUs (AMD EPYC)."]}